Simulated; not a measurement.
{"formula": "LiBa2GaS4", "space_group": "P2_1/m", "property": "Seebeck coefficient against doping and temperature", "of": {"carriers": "holes"}, "method": {"name": "Boltzmann equation at a constant relaxation time, on HSE06's bands with spin–orbit coupling, as our own script fitted them to its levels and r²SCAN's", "program": "The DFT code and BoltzTraP2 26.3.1", "known_error": "In our only tests with gaps over 1 eV in r²SCAN, on three oxides and TiCoSb, whose gaps reach 2.2 eV, it fell short of all 14 measured coefficients, typically by a third."}, "notes": ["BoltzTraP2 interpolated the bands from 398 k-points that symmetry leaves distinct, and misses further points near the edges by about 1 meV.", "Each mass is that of one parabolic band with as many holes and the same conductivity or Seebeck coefficient.", "While one sign of carrier conducts, the coefficient depends on how the relaxation time changes with energy, and not on its length. The second set of values has scattering in proportion to the density of states, which in doped crystals missed measurements by more, nearly always falling short, and sometimes had the wrong sign.", "The highest power factor is sought among the dopings of 10¹⁷ to 10²¹ per cm³ that give the coefficient the carriers' own sign, and leave the Fermi level within 0.5 eV of the gap.", "Doping only moves the Fermi level in the static crystal's bands, which is crude at 10²¹ per cm³. Phonon drag and polarons are left out, and whether the crystal can be so doped or so heated isn't calculated.", "The remaining notes are on the crystal's structure and ground state.", "The gap in r²SCAN+rVV10 is typically 20 to 30% too narrow, by our tests."], "caution": "Some of these results are doubtful; see the notes after them.", "values": {"net_doping_per_cm3": [1e+18, 1e+19, 1e+20, 1e+21], "seebeck_coefficient_microvolt_per_K": {"300 K": [534, 338, 158, 35], "600 K": [625, 427, 234, 73], "900 K": [676, 478, 282, 108]}, "seebeck_coefficient_with_scattering_by_density_of_states_microvolt_per_K": {"300 K": [470, 276, 107, 19], "600 K": [568, 371, 183, 36], "900 K": [621, 423, 229, 57]}, "seebeck_coefficient_by_axis_microvolt_per_K": {"best conducting": {"300 K": [536, 340, 160, 38], "600 K": [629, 431, 238, 75], "900 K": [678, 480, 284, 106]}, "second": {"300 K": [525, 329, 148, -5], "600 K": [602, 404, 210, 36], "900 K": [651, 452, 257, 99]}, "third": {"300 K": [520, 323, 136, 52], "600 K": [603, 405, 214, 111], "900 K": [685, 487, 297, 173]}}, "conductivity_over_relaxation_time_1e18_per_ohm_m_s": {"300 K": [0.037, 0.37, 3.5, 24], "600 K": [0.031, 0.31, 3.0, 23], "900 K": [0.027, 0.27, 2.6, 21]}, "conductivity_over_relaxation_time_by_axis_1e18_per_ohm_m_s": {"best conducting": {"300 K": [0.093, 0.93, 8.8, 66], "600 K": [0.081, 0.81, 7.9, 62], "900 K": [0.071, 0.7, 6.9, 55]}, "second": {"300 K": [0.012, 0.12, 1.1, 4.8], "600 K": [0.009, 0.089, 0.83, 4.3], "900 K": [0.0068, 0.068, 0.64, 4.0]}, "third": {"300 K": [0.0054, 0.054, 0.48, 1.9], "600 K": [0.0039, 0.039, 0.36, 2.3], "900 K": [0.0032, 0.032, 0.3, 2.5]}}, "fermi_level_below_the_valence_band_top_eV": {"300 K": [-0.1, -0.03, 0.04, 0.22], "600 K": [-0.25, -0.13, 0.0, 0.21], "900 K": [-0.43, -0.25, -0.07, 0.18]}, "conductivity_mass_in_electron_masses": {"300 K": [0.77, 0.77, 0.82, 1.2], "600 K": [0.9, 0.9, 0.93, 1.2], "900 K": [1.0, 1.1, 1.1, 1.4]}, "seebeck_mass_in_electron_masses": {"300 K": [1.4, 1.4, 1.4, 1.2], "600 K": [1.4, 1.4, 1.4, 1.3], "900 K": [1.4, 1.4, 1.4, 1.3]}, "highest_power_factor_over_relaxation_time_1e10_W_per_m_K2_s": {"300 K": 8.7, "600 K": 19, "900 K": 28}, "doping_at_that_power_factor_per_cm3": {"300 K": 1e+20, "600 K": 3e+20, "900 K": 4e+20}, "seebeck_coefficient_at_that_power_factor_microvolt_per_K": {"300 K": 140, "600 K": 160, "900 K": 169}, "gap_of_these_bands_eV": 3.05}, "structure": {"cell": {"a": 7.211, "b": 6.952, "c": 8.226, "beta": 106.59}, "sites": [["Li", "2e", 0.2213, 0.25, 0.3055], ["Ba", "2e", 0.745, 0.25, 0.4367], ["Ba", "2e", 0.7599, 0.25, 0.9398], ["Ga", "2e", 0.2234, 0.25, 0.8042], ["S", "2e", 0.3957, 0.25, 0.0847], ["S", "2e", 0.4018, 0.25, 0.6132], ["S", "4f", 0.0116, 0.0011, 0.7471]], "relaxed_in": "r²SCAN+rVV10", "starting_structure": "a calculated one from the Open Quantum Materials Database"}, "ground_state": {"method": "r²SCAN+rVV10", "program": "dft", "energy_above_hull_meV_per_atom": 0, "magnetic_order": "none"}, "notes_on_the_results": {"notes": ["The bands are r²SCAN's, corrected by a fit to HSE06's own levels at 36 k-points. Near the edges the fit misses a point that is left out of it by about 1 meV, on average.", "The bands have a gap of 3.05 eV, against a gap of 2.52 eV in r²SCAN with spin–orbit coupling.", "Within 0.3 eV of their top, the valence bands have maxima at Γ (one valley) and at the zone-boundary point k = (0, 0, 0.5) (one valley, 0.24 eV lower). Here k is in the reciprocal axes of the conventional cell. Valleys with a barrier of under 15 meV between them count as one.", "The values without an axis are for grains of all orientations side by side. In so low a symmetry the axes are the conductivity's principal ones, which are found anew at each doping and temperature. It can conduct under 5% as well along the third as it does at best, so the coefficient there is of little use."]}, "run_times": {"this_property": ["r²SCAN single point (16 atoms, 24 k-points): 7 s on 4 vCPUs (AMD EPYC).", "r²SCAN single point (16 atoms, 96 k-points): 9 s on 16 vCPUs (AMD EPYC).", "r²SCAN single point with band energies (16 atoms, 24 k-points, bands at 85 k-points): 13 s on 16 vCPUs (AMD EPYC).", "r²SCAN single point with band energies, 2 runs (16 atoms, 24 k-points): 13 s (bands at 10 k-points) and 14 s (bands at 23 k-points) on 4 vCPUs (AMD EPYC).", "r²SCAN+SOC single point with band energies, 7 runs (16 atoms, 24 k-points): from 10 s (bands at 6 k-points) to 49 s (bands at 85 k-points) on 16 vCPUs, summing to 4.4 min.", "Gaussian-process model of a hybrid's correction to the bands, 3 runs: 3 to 5 s each on 4 vCPUs (AMD EPYC), summing to 11 s.", "HSE06+SOC single point with band energies, 2 runs (16 atoms, 12 k-points, light settings): 1.7 min (bands at 12 k-points) and 2.1 min (bands at 18 k-points) on 16 vCPUs (AMD EPYC).", "BoltzTraP2, band interpolation and Boltzmann transport (16 atoms, 13 bands, 398 irreducible k-points): 7 s on 4 vCPUs (AMD EPYC).", "BoltzTraP2, band interpolation and search for valleys (16 atoms, 13 bands, 398 irreducible k-points): 4 s on 4 vCPUs (AMD EPYC).", "Together these used 2.3 vCPU-hours."]}}